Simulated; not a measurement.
{"material": "amorphous SnO₂ on 4H-SiC", "family": "amorphous insulators on GaN and silicon carbide", "design": {"channel": "4H-SiC", "host": "Sn", "guest": null, "share": 0.4, "nitrogen": 0}, "what": "band alignment of amorphous SnO₂ on 4H-SiC(0001)", "method": "The line-up is the mean of 10 stacks in r²SCAN, and the insulator's edges are the median of 6 vibrating cells in dielectric-dependent PBE0. All were quenched with the learned potential PET-MAD. The channel's edges are HSE06's, with spin–orbit coupling. The code is our DFT code, but for the channel's lattice and spin–orbit shift and the permittivity, which are VASP's. The interfaces are abrupt, with no interlayer. A stack has a gap if r²SCAN gives it over 0.3 eV at its one k-point. The others are averaged in, and the barriers are unsound if they are the majority. The optical permittivity is from r²SCAN in VASP.", "check_against_measurements": {"summary": "Barriers for holes were compared with 18 photoemission values from three groups, mostly of simple oxides on GaN. A change of insulator within one group's values was 0.63 eV off, against 1.03 eV for predicting no change, but among the metal oxides alone it was hardly better than predicting no change. Barriers for electrons failed the same check (1.6 eV off, no better than no change), and oxynitrides, the interface's own dipole and the other properties are unchecked.", "properties": {"barrier for holes": {"bar": "missed, with an error in a change of 0.63 eV, where 0.5 was allowed and predicting no change gives 1.03", "least_change_taken_as_resolved": "0.65 eV"}}, "failed": {"barrier for electrons": "an error in a change of 1.63 eV, against a bar of 0.50 and 1.60 for predicting no change"}}, "known_limit": "Against 12 measured cases on GaN and SiC, ten of this method's conduction edges were within about 0.8 eV, as often high as low. MgO's was about 3 eV too low, and that of an oxide of Al and Ti 1.5 eV too high. So a change in the barrier for electrons between insulators was no better than predicting none.", "caveats": ["By our own rule, a cell is partly crystallised if its cations' strongest Bragg peak is over half a perfect crystal's. Glassy ones have 0.15 to 0.4 of it, and some lie between.", "The hybrid's gaps of these glasses can miss those of real films by about 2 eV either way. Silica's is 9.9 eV against a measured 8.9 (Afanas'ev and Stesmans, 2000), and MgO's barriers on GaN are 2.3 eV for holes and 0.1 for electrons, against a measured 1.2 and 2.8 (Supardan and colleagues, 2019)."], "percent_of_stacks_with_a_gap": 80.0, "channel_gap_ev": 3.137, "values": {"electron_barrier_ev": -2.312, "hole_barrier_ev": 2.063, "insulator_gap_ev": 2.888, "density_g_cm3": 6.07, "optical_permittivity": 4.115}, "standard_errors_of_sampling": {"electron_barrier_ev": 0.117, "hole_barrier_ev": 0.122, "insulator_gap_ev": 0.05, "density_g_cm3": 0.059, "optical_permittivity": 0.047}, "partly_crystallised_but_counted_with_the_rest": {"stacks": "0 of 10", "cells_of_the_glass": "0 of 6"}, "definitions": "The barrier for holes is the channel's valence edge less the insulator's, and that for electrons is the insulator's conduction edge less the channel's. By our own rule, the glass's valence edge passes over one filled level for every 20 anions, which in oxides usually puts it 0.2 to 0.7 eV under the highest, and with nitrogen can put it further. Its conduction edge passes over up to as many empty levels that are spread over fewer than ten atoms.", "run_times": ["r²SCAN and HSE06 on the channel's crystal in our DFT code (8 atoms): 8 s on 16 vCPUs (Intel Xeon).", "melt, quench and vibrations of the glass with PET-MAD, 6 runs (111 atoms): 838 to 2,584 s each on 4 vCPUs (AMD EPYC, Intel Xeon).", "r²SCAN relaxation of the glass in our DFT code, 6 runs (111 atoms): 96 to 337 s each on 16 vCPUs (AMD EPYC).", "levels of the glass in our DFT code, once with HSE06 and twice with dielectric-dependent PBE0, 6 runs (111 atoms): 281 to 1,157 s each on 16 vCPUs (AMD EPYC, Intel Xeon).", "melt and quench of the insulator on the channel with PET-MAD, 10 runs (282 atoms): 877 to 2,039 s each on 16 vCPUs (AMD EPYC, Intel Xeon).", "r²SCAN relaxation of the stack in our DFT code, 10 runs (378 atoms): 220 to 1,164 s each on 16 vCPUs (AMD EPYC, Intel Xeon)."]}